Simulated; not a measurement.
{"formula": "Ba2N", "space_group": "R-3m", "property": "Bader charges", "method": {"name": "r²SCAN+rVV10, with Bader's analysis of the density", "program": "our DFT code", "known_error": "In our tests on over 100 crystals, our DFT code's and VASP's mean charges of an element differed by 0.01 e in the median, and by about 0.3 e at most, in perchlorates, where our DFT code's match a calculation with all the electrons."}, "notes": ["A Bader charge is not an oxidation state: in a salt it's usually smaller, and in an alloy it also counts how the atoms share the space.", "Our own script averages the atoms' charges, and gives any maximum of the density on a bond between two like atoms of a non-metal or metalloid to those atoms.", "Electrons between the atoms, as in an electride, count as an atom's unless the density has a maximum there."], "structure": {"cell": {"a": 3.98, "c": 22.763}, "sites": [["Ba", "6c", 0, 0, 0.2679], ["N", "3a", 0, 0, 0]], "relaxed_in": "r²SCAN+rVV10", "starting_structure": "a measured one from the Crystallography Open Database"}, "values": {"mean_charges_e": {"Ba": 0.91, "N": -1.82}, "mean_basin_volumes_Å3": {"Ba": 42.2, "N": 19.7}}, "ground_state": {"method": "r²SCAN+rVV10", "program": "our DFT code", "energy_above_hull_meV_per_atom": 0, "magnetic_order": "none"}, "run_times": {"this_property": ["Our DFT code, r²SCAN+rVV10 single point with Bader charges (3 atoms, 2,646 k-points): 22 s on 4 vCPUs (Intel Xeon)."]}}